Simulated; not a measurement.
{"formula": "C28H28Cu2I2N6S2", "space_group": "P-1", "property": "electric field gradients and quadrupole couplings", "method": {"name": "r²SCAN+rVV10", "program": "dft", "known_error": "In our tests on 74 crystals, 83 quadrupole couplings of various elements lay typically 10% from the measured ones, and within 25% four times in five, though small ones can be far off."}, "notes": ["The gradients are for atoms at rest. Vzz is the tensor's principal value of largest size. A coupling is the size of eQVzz/h, for the isotope's tabulated quadrupole moment Q (Stone, IAEA, INDC(NDS)-0833, 2021). A site's number counts its element's sites in the structure's order.", "Spin–orbit coupling is left out, which can move the gradients at and beside I. In our tests it moved some heavy elements' by next to nothing, and Bi's in Bi₂Se₃ by over half.", "Our tests had no ²H, and no ¹⁴N in a molecule. Where water or a CH₃, NH₃ or NH₄ group turns, a measured coupling is an average, and can be far smaller.", "The remaining notes are on the crystal's structure and ground state.", "r²SCAN binds monovalent Cu in halides too weakly against divalent Cu and the metal, by 0.3 to 0.5 eV for each Cu atom in our tests against measurement. So it makes the real CuCl, CuBr and CuI unstable, and halides with less Cu too stable.", "r²SCAN+rVV10 puts Cu's and Ag's filled d levels too high, so such a compound's gap is typically 0.6 to 1.1 eV too narrow, and can close."], "caution": "Some of these results are doubtful; see the notes after them.", "values": {"sites": {"N1": {"Vzz_1e21_V_per_m2": -8.98, "asymmetry": 0.03, "isotope": "14N", "quadrupole_coupling_size_MHz": 4.44, "highest_NQR_line_MHz": 3.36}, "N2": {"Vzz_1e21_V_per_m2": -5.94, "asymmetry": 0.19, "isotope": "14N", "quadrupole_coupling_size_MHz": 2.94, "highest_NQR_line_MHz": 2.34}, "N3": {"Vzz_1e21_V_per_m2": -5.69, "asymmetry": 0.03, "isotope": "14N", "quadrupole_coupling_size_MHz": 2.81, "highest_NQR_line_MHz": 2.13}, "H1": {"Vzz_1e21_V_per_m2": 2.89, "asymmetry": 0.04, "isotope": "2H", "quadrupole_coupling_size_MHz": 0.2, "highest_NQR_line_MHz": 0.152}, "H2": {"Vzz_1e21_V_per_m2": 2.75, "asymmetry": 0.05, "isotope": "2H", "quadrupole_coupling_size_MHz": 0.19, "highest_NQR_line_MHz": 0.145}, "H3": {"Vzz_1e21_V_per_m2": 2.63, "asymmetry": 0.04, "isotope": "2H", "quadrupole_coupling_size_MHz": 0.182, "highest_NQR_line_MHz": 0.138}, "H4": {"Vzz_1e21_V_per_m2": 2.9, "asymmetry": 0.08, "isotope": "2H", "quadrupole_coupling_size_MHz": 0.2, "highest_NQR_line_MHz": 0.154}, "H5": {"Vzz_1e21_V_per_m2": 2.83, "asymmetry": 0.07, "isotope": "2H", "quadrupole_coupling_size_MHz": 0.196, "highest_NQR_line_MHz": 0.15}, "H6": {"Vzz_1e21_V_per_m2": 2.77, "asymmetry": 0.05, "isotope": "2H", "quadrupole_coupling_size_MHz": 0.192, "highest_NQR_line_MHz": 0.146}, "H7": {"Vzz_1e21_V_per_m2": 2.66, "asymmetry": 0.05, "isotope": "2H", "quadrupole_coupling_size_MHz": 0.184, "highest_NQR_line_MHz": 0.14}, "H8": {"Vzz_1e21_V_per_m2": 2.71, "asymmetry": 0.03, "isotope": "2H", "quadrupole_coupling_size_MHz": 0.187, "highest_NQR_line_MHz": 0.142}, "H9": {"Vzz_1e21_V_per_m2": 2.89, "asymmetry": 0.07, "isotope": "2H", "quadrupole_coupling_size_MHz": 0.2, "highest_NQR_line_MHz": 0.153}, "H10": {"Vzz_1e21_V_per_m2": 2.75, "asymmetry": 0.03, "isotope": "2H", "quadrupole_coupling_size_MHz": 0.19, "highest_NQR_line_MHz": 0.144}, "H11": {"Vzz_1e21_V_per_m2": 2.72, "asymmetry": 0.03, "isotope": "2H", "quadrupole_coupling_size_MHz": 0.188, "highest_NQR_line_MHz": 0.142}, "H12": {"Vzz_1e21_V_per_m2": 2.84, "asymmetry": 0.05, "isotope": "2H", "quadrupole_coupling_size_MHz": 0.196, "highest_NQR_line_MHz": 0.15}, "H13": {"Vzz_1e21_V_per_m2": 2.7, "asymmetry": 0.03, "isotope": "2H", "quadrupole_coupling_size_MHz": 0.186, "highest_NQR_line_MHz": 0.141}, "H14": {"Vzz_1e21_V_per_m2": 2.81, "asymmetry": 0.05, "isotope": "2H", "quadrupole_coupling_size_MHz": 0.194, "highest_NQR_line_MHz": 0.148}, "Cu": {"Vzz_1e21_V_per_m2": 4.6, "asymmetry": 0.87, "Vzz_axis": "at 89° to its shortest bond (to N)", "isotope": "63Cu", "quadrupole_coupling_size_MHz": 24.5, "highest_NQR_line_MHz": 13.7}, "C1": {"Vzz_1e21_V_per_m2": 3.82, "asymmetry": 0.71}, "C2": {"Vzz_1e21_V_per_m2": 3.37, "asymmetry": 0.51}, "C3": {"Vzz_1e21_V_per_m2": 2.31, "asymmetry": 0.1}, "C4": {"Vzz_1e21_V_per_m2": 3.14, "asymmetry": 0.13}, "C5": {"Vzz_1e21_V_per_m2": 2.41, "asymmetry": 0.5}, "C6": {"Vzz_1e21_V_per_m2": 2.15, "asymmetry": 0.18}, "C7": {"Vzz_1e21_V_per_m2": 1.93, "asymmetry": 0.34}, "C8": {"Vzz_1e21_V_per_m2": 3.25, "asymmetry": 0.03}, "C9": {"Vzz_1e21_V_per_m2": -3.61, "asymmetry": 0.02}, "C10": {"Vzz_1e21_V_per_m2": 2.89, "asymmetry": 0.2}, "C11": {"Vzz_1e21_V_per_m2": 3.32, "asymmetry": 0.09}, "C12": {"Vzz_1e21_V_per_m2": 2.49, "asymmetry": 0.27}, "C13": {"Vzz_1e21_V_per_m2": 3.09, "asymmetry": 0.05}, "C14": {"Vzz_1e21_V_per_m2": -0.81, "asymmetry": 0.93}, "S": {"Vzz_1e21_V_per_m2": -20.6, "asymmetry": 0.9, "isotope": "33S", "quadrupole_coupling_size_MHz": 34.5, "highest_NQR_line_MHz": 19.4}, "I": {"Vzz_1e21_V_per_m2": 33.9, "asymmetry": 0.55, "isotope": "127I", "quadrupole_coupling_size_MHz": 564, "highest_NQR_line_MHz": 161}}}, "structure": {"cell": {"a": 7.71, "b": 9.635, "c": 11.498, "alpha": 109.51, "beta": 90.87, "gamma": 111.28}, "sites": [["N", "2i", 0.0986, 0.2849, 0.086], ["N", "2i", 0.1796, 0.4381, 0.3048], ["N", "2i", 0.2844, 0.7036, 0.5712], ["H", "2i", -0.0143, 0.8523, 0.1371], ["H", "2i", 0.0202, 0.5686, 0.3807], ["H", "2i", 0.0047, 0.8686, 0.6662], ["H", "2i", 0.1841, 0.5157, 0.8157], ["H", "2i", 0.1656, 0.949, 0.3494], ["H", "2i", 0.204, 0.9635, 0.7876], ["H", "2i", 0.2115, 0.0223, 0.6557], ["H", "2i", 0.2064, 0.0304, 0.0316], ["H", "2i", 0.318, 0.5798, 0.9895], ["H", "2i", 0.3727, 0.1881, -0.0045], ["H", "2i", 0.3652, 0.8467, 0.8978], ["H", "2i", 0.4193, 0.8571, 0.3798], ["H", "2i", 0.4668, 0.9903, 0.1284], ["H", "2i", 0.4934, 0.6733, 0.2], ["Cu", "2i", 0.3583, 0.5341, 0.4678], ["C", "2i", 0.0405, 0.4878, 0.2955], ["C", "2i", 0.0361, 0.6598, 0.9229], ["C", "2i", 0.0734, 0.5595, 0.8158], ["C", "2i", 0.0978, 0.8145, 0.1519], ["C", "2i", 0.1402, 0.7118, 0.0485], ["C", "2i", 0.1587, 0.921, 0.687], ["C", "2i", 0.1979, 0.3338, 0.1974], ["C", "2i", 0.198, 0.8677, 0.2703], ["C", "2i", 0.2298, 0.8013, 0.6225], ["C", "2i", 0.284, 0.6614, 0.0674], ["C", "2i", 0.3417, 0.818, 0.2874], ["C", "2i", 0.3487, 0.1237, 0.0597], ["C", "2i", 0.3838, 0.7143, 0.1856], ["C", "2i", 0.4968, 0.0552, 0.0643], ["S", "2i", 0.3696, 0.2622, 0.2161], ["I", "2i", 0.2949, 0.3095, 0.5638]], "relaxed_in": "r²SCAN+rVV10", "starting_structure": "a measured one from the Crystallography Open Database"}, "ground_state": {"method": "r²SCAN+rVV10", "program": "dft", "energy_above_hull_meV_per_atom": 207, "magnetic_order": "none"}, "notes_on_the_results": {"notes": ["By Löwdin's projections, Cu's d orbitals hold 9.78 electrons, and dxy + dx²−y² − (dxz + dyz)/2 − dz² is −0.01, with z along the axis of Vzz. These counts move charge from anions to cations, so they compare only between sites with like neighbours, and to about 0.03 electron. A positive imbalance makes Vzz more positive, but uneven p orbitals, which aren't counted, often outweigh it.", "Where the asymmetry is near 1, Vzz's sign and axis say little.", "The remaining notes are on the crystal's structure and ground state.", "Its volume ends 5% smaller than in the measured structure from which it began. The calculation leaves out thermal and zero-point expansion."]}, "run_times": {"this_property": ["r²SCAN+rVV10 single point with electric field gradients (68 atoms, 60 k-points): 56 s on 16 vCPUs (AMD EPYC).", "r²SCAN+rVV10 single point (68 atoms, 60 k-points): 77 s on 16 vCPUs (AMD EPYC).", "Together these used 35 vCPU-minutes."]}}